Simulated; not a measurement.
{"formula": "Sr6RhPt", "space_group": "Amm2", "property": "plasma frequency and Fermi velocity", "method": {"name": "r²SCAN+rVV10", "program": "The DFT code and BoltzTraP2 26.3.1", "known_error": "In our tests on 28 metals, its plasma frequencies missed the measured ones by 13% in the median and were mostly too high, most of all in the magnets Fe and FeSn, at 1.7 and 2.6 times the measured."}, "notes": ["BoltzTraP2 interpolated the bands from 898 irreducible k-points. The sums over the Fermi surface are at 300 K, without spin–orbit coupling. The plasma frequency is Drude's, unscreened. All electrons are taken to have one mean free path λ, which isn't calculated. Correlations that make electrons heavier are left out."], "caution": "The crystal's structure or ground state is in some doubt; see the notes after the results.", "structure": {"cell": {"a": 10.026, "b": 4.262, "c": 13.859}, "sites": [["Sr", "2a", 0, 0, 0], ["Sr", "2b", 0.5, 0, 0.1748], ["Sr", "4c", 0.1762, 0, 0.7405], ["Sr", "4c", 0.3188, 0, 0.4374], ["Rh", "2a", 0, 0, 0.3478], ["Pt", "2b", 0.5, 0, 0.8309]], "relaxed_in": "r²SCAN+rVV10", "starting_structure": "a calculated one from the Open Quantum Materials Database"}, "values": {"plasma_frequency_eV": 2.4, "rms_fermi_velocity_1e5_m_per_s": 3.62, "resistivity_times_mean_free_path_1e-16_ohm_m2": 32.5, "lowest_plasma_frequency_eV": 1.93, "highest_plasma_frequency_eV": 2.61, "resistivity_times_mean_free_path_along_best_axis_1e-16_ohm_m2": 27.5, "resistivity_times_mean_free_path_along_worst_axis_1e-16_ohm_m2": 48.1}, "ground_state": {"method": "r²SCAN+rVV10", "program": "dft", "energy_above_hull_meV_per_atom": 18, "magnetic_order": "none"}, "notes_on_the_results": {"notes": ["The plasma frequency is 2.61 eV along c, 2.59 along b and 1.93 along a, with a root mean square of 2.40. On their own k-mesh, these sums have 0.62 states per eV and atom at the Fermi level.", "The resistivity times λ is 27.5 × 10⁻¹⁶ Ω m² along b, 28.4 along c and 48.1 along a, with a harmonic mean of 32.5.", "The remaining notes are on the crystal's structure and ground state.", "Another structure of this formula, one from Alexandria in space group P-31c, lies 6 meV per atom below the crystal."]}, "run_times": {"this_property": ["r²SCAN+rVV10 single point with band energies, 7 runs (8 atoms, 162 k-points): from 11 s (bands at 66 k-points) to 37 s (bands at 320 k-points) on 16 vCPUs (AMD EPYC), summing to 2.8 min.", "BoltzTraP2, band interpolation and Boltzmann transport, 4 runs (8 atoms, 5 bands): from 2 s (66 irreducible k-points) to 4 s (898 irreducible k-points) on 4 vCPUs (AMD EPYC), summing to 11 s.", "Together these used 45 vCPU-minutes."]}}